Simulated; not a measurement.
{"formula": "GaAlSe2", "space_group": "I4/mcm", "property": "electronic permittivity and Born charges", "method": {"name": "HSE06 perturbation theory, with the ions held, on the structure from r²SCAN", "program": "dft", "known_error": "In our tests of HSE06 on 19 crystals without moments, the electronic permittivity was typically 2% from the measured one, and at worst 35% too low."}, "notes": ["The indices and the reflectance, at normal incidence, hold well below the gap and above the vibrations, and the polarisability is by Clausius and Mossotti's relation. A single permittivity is a mean over directions, and the single index and the reflectance follow from the mean electronic permittivity. The principal indices are listed lowest first, and the birefringence is their spread.", "Tensors have x along a and y in the plane of a and b, and a Born tensor is that of the atom at its site's listed position, with a row for each direction of the field."], "caution": "Some of these results are doubtful; see the notes after them.", "structure": {"cell": {"a": 7.851, "c": 6.193}, "sites": [["Ga", "4a", 0, 0, 0.25], ["Al", "4b", 0, 0.5, 0.25], ["Se", "8h", 0.1656, 0.6656, 0]], "relaxed_in": "r²SCAN", "starting_structure": "a calculated one from the Alexandria database"}, "values": {"electronic_permittivity": 8.76, "refractive_index": 2.96, "principal_refractive_indices": [2.928, 2.928, 3.021], "birefringence": 0.093, "reflectance_below_the_gap": 0.245, "electronic_polarisability_Å3_per_formula_unit": 16.4, "electronic_permittivity_tensor": [[8.57, 0, 0], [0, 8.57, 0], [0, 0, 9.13]], "born_charges_e": [{"site": "Ga", "mean": 2.68, "tensor": [[2.86, 0, 0], [0, 2.86, 0], [0, 0, 2.33]]}, {"site": "Al", "mean": 2.46, "tensor": [[2.01, 0, 0], [0, 2.01, 0], [0, 0, 3.36]]}, {"site": "Se", "mean": -2.57, "tensor": [[-2.44, 0.01, 0], [0.01, -2.44, 0], [0, 0, -2.84]]}]}, "ground_state": {"method": "r²SCAN", "program": "dft", "energy_above_hull_meV_per_atom": 127, "magnetic_order": "none"}, "notes_on_the_results": {"notes": ["Those differ slightly, which adds to the error of any difference between the runs, and can by itself fail a check.", "The field's first k-mesh was too coarse, so HSE06's response is from a finer one.", "Where the gap without exact exchange is narrow or closed, as it is here, HSE06's electronic permittivity can be far off.", "The structure's stability wasn't tested in HSE06. In r²SCAN a vibration at Γ is imaginary, at 60i cm⁻¹.", "The remaining notes are on the crystal's structure and ground state.", "In r²SCAN, a gap as narrow as this crystal's is often half the real one, or less."]}, "run_times": {"this_property": ["HSE06 single point (8 atoms, 45 k-points): 18 s on 16 vCPUs (Intel Xeon).", "HSE06 DFPT permittivity and Born charges with their ground state (8 atoms, 45 k-points): 6.6 min on 16 vCPUs (Intel Xeon).", "HSE06 DFPT permittivity and Born charges with their ground state (8 atoms, 6×6×6 k-mesh, further k-points of its own for the field's response): 3.7 min on 32 vCPUs (Intel Xeon).", "Together these used 3.8 vCPU-hours."]}}